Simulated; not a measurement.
{"title": "HF breaking the Si–O back bond of (*O)₃SiF, on α-cristobalite SiO₂(101) with 4.9 single silanols per nm² (strained by +2%)", "sort": "cleavage of a back bond", "process": "chemical etching, by neutral molecules or atoms in a vacuum, with no ions, light or solvent", "equation": "(*O)₃SiF + HF(g) → (*O)₂SiF₂ + *OH", "notation": "A star marks an atom that is bound to the rest of the solid, a dot a dangling bond, and (g) one molecule or atom in the gas.", "surface": "α-cristobalite SiO₂(101) with 4.9 single silanols per nm². The slab was stretched by 2% along both directions of its plane, and its held atoms kept their heights. On the reacting Si atom, F took the place of OH.", "molecules": ["HF, hydrogen fluoride"], "series": [{"series": "A molecule breaks one of a surface atom's bonds (the proton's relay: none; the surface: α-cristobalite SiO₂(101) with 4.9 single silanols per nm²; the site: 1; the bond: to *O (a back bond); the atom's end groups: F; the atom's bonds to the solid: 3; the strain, in %: 2)", "what_changes": "the etchant", "here": "HF"}, {"series": "A molecule breaks one of a surface atom's bonds (the etchant: HF; the surface: α-cristobalite SiO₂(101) with 4.9 single silanols per nm²; the site: 1; the bond: to *O (a back bond); the atom's end groups: F; the atom's bonds to the solid: 3; the strain, in %: 2)", "what_changes": "the proton's relay", "here": "none"}, {"series": "A molecule breaks one of a surface atom's bonds (the etchant: HF; the proton's relay: none; the surface: α-cristobalite SiO₂(101) with 4.9 single silanols per nm²; the site: 1; the bond: to *O (a back bond); the atom's end groups: F; the atom's bonds to the solid: 3)", "what_changes": "the strain, in %", "here": "2"}], "method": {"slab": "The slab was cut from the bulk crystal, with two sheets of tetrahedra. Its lowest layers are held at the bulk's places, and their cut bonds are capped with H. Its top was annealed with the learned potential PET-MAD-S 1.6, and r²SCAN+rVV10 then chose among several forms. For this record DFT relaxed all but the 40 held atoms of the slab's 111 (Si₃₂H₁₅O₆₃F), in a periodic cell of 13.11 by 13.11 Å at 99° (1.70 nm²) that is 22.5 Å high. The cell's sides and the held atoms' places were set beforehand, with our DFT code, another plane-wave PAW code.", "dft": "Plane-wave PAW DFT in VASP 6.6.1, with a cutoff of 500 eV, the Γ point alone, Gaussian smearing of 0.01 eV and a dipole correction. Each gas is one molecule in a box, at the same cutoff. The PAW datasets are VASP's F_GW_new, H_GW, O_GW_new and Si, whose projectors are applied in real space on slabs. Structures were converged on r²SCAN+rVV10's own forces, to 0.03 eV/Å unless a doubt says otherwise, by our optimiser, in which a learned potential only chooses the next point. Each energy is then a single point from a fresh start, with its total moment held at a whole number. Where a closed shell on a slab had orbitals that polarise easily, or a narrow gap, a start with opposed moments was tried too, and a triplet if that won, if the gap was narrow or, in r²SCAN+rVV10, if one atom had filled and empty levels close together. A molecule with a small gap was tried at other total moments. Other methods began from r²SCAN+rVV10's moments, and on a slab kept an open shell's total. The lowest state is given, and that search can miss a lower one. The values in HSE06-D3(BJ), rev-vdW-DF2 and RPBE are such single points on r²SCAN+rVV10's structures, and not those methods' own minima or saddles. RPBE has no dispersion term, so can put a state that dispersion binds, as it does a large adsorbed molecule, far too high. Short launches in RPBE start each run, seed its spins, and print the charges of r²SCAN+rVV10's orbitals, which they then hold still. Their energies and forces, of which VASP can warn, aren't used. HSE06's exact exchange is on VASP's coarser grid (PRECFOCK = Fast), which by an estimate puts about 1% of such cases off by 0.02 to 0.05 eV, or over 10% of a small value.", "search": "Paths were searched with the potential PET-MAD (PET-MAD-S 1.6, learned from r²SCAN without spin), with D3(BJ) added. From 3 choices of reacting atoms it relaxed 182 poses with the bonds half made, tried to climb from 11 of them to saddles, and drove the bonds from 16 other starts, and found 21 paths, repeats included. 6 of the lowest paths were then tried in DFT. The record gives one that runs downhill from the gas if there is one, and otherwise the lowest, preferring those without side reactions. Each saddle has a negative curvature in DFT, and was followed down on both sides. A lower path, or another reaction altogether, may exist. Any barrier between the gas and the path's start wasn't searched for in DFT. Beside those counts, a second search from 28 new starts, with another learned potential, offered DFT two further paths. The lowest product was also sought by a second search, from new starts.", "clusters": "A value “on a cluster” is the slab's in HSE06-D3(BJ), plus the named method's less HSE06-D3(BJ)'s on H6F2O3Si2, which is cut from each structure around the reacting atoms, with H on its 5 cut bonds. A gas is its own cluster. Those runs are PySCF's, all-electron and scalar-relativistic (X2C), with density fitting and no counterpoise correction. The functionals are in x2c-TZVPPall with added diffuse functions, and the VV10 and rVV10 terms are evaluated on densities that were converged without them. CCSD(T) is on restricted Hartree–Fock orbitals in x2c-TZVPPall, with a frozen core, and without the empty natural orbitals that MP2 and HSE06 hardly fill. MP2 adds those orbitals and the step to x2c-QZVPPall with diffuse functions, without extrapolating. Whatever the cluster leaves out, such as most of a molecule's binding by dispersion, stays the hybrid's. As a test of the cut, the change from r²SCAN+rVV10 to HSE06-D3(BJ) in the barrier differs by 0.02 eV between cluster and slab, or 1% of that value. In six steps of deposition, ωB97M-V's values on a cluster lay a mean 0.07 eV (6%) from its values on the whole slab in our DFT code, mostly binding more, and 0.19 eV (25%) for one adsorption.", "zero_point_terms": "They are harmonic, from the vibrations of 8 atoms at and around the reacting bonds, with all the others held. DFT's are from central differences of 0.03 Å, which soften the turning of an X–H, so that a free H₂'s or HF's reads up to about 200i cm⁻¹. "}, "known_errors": ["Where 17 saddles from the same search were set against experiments, mostly for small molecules on silicon and metals, r²SCAN+rVV10's energy from the gas was off by 0.38 eV on average (70% of their mean size), and too low in 16. Against seven measured activation energies of eliminations from silanes, halodisilanes and germanes in the gas, r²SCAN+rVV10 with zero-point terms was off by 0.18 eV on average (8%), and missed our mark on the changes between like reactions (0.28 eV off, or about 100% of their mean size). On those molecules ωB97M-V (7%) and CCSD(T) (5%) met our marks. The highest step of one atom's removal didn't predict the measured activation energies of eight whole etches of Si and SiO₂, and missed our mark. Three of those, all by halogens or their atoms, had a stage for which no path to a stable product was found, and the other five were off by 0.8 eV on average (about 80%). These checks, and any counts of repeated searches, are from calculations in our DFT code, another code. The quickest 26 of 28 steps that were searched afresh in both codes had the same sort of outcome, though in one a search found only a part of the path. Their r²SCAN+rVV10 barriers and other energies differed by a mean 0.018 eV (under 2%), and by at most 0.05 eV but for two reaction energies (0.13 and 0.28 eV), whose searches probably found different products. The other 2 weren't compared.", "In a random 44 steps with a whole barrier, a harder search from another seed moved that by a mean 0.04 eV (3%), and lowered no highest saddle by over 0.05 eV, but in two it found only a barrier 0.3 or 0.5 eV (5 or 48%) higher. Of eight with a partial or stray path, it lowered one by 1.05 eV (75% of those barriers' mean). Of 11 with no barrier, it gave a saddle in one. ", "Energies are electronic ones, extrapolated to no smearing, with no zero-point, thermal or entropy terms and no spin–orbit coupling. They hold for this slab and coverage, and the slab's size wasn't varied for this case."], "doubts": ["Some of these results are doubtful; see the notes after them."], "reacting_bonds": {"mechanism_searched": "The reacting Si atom gains F, and the O atom from which it parts gains H.", "site_and_mechanism": "directly", "bonds_to_form": ["Si81–F112", "O85–H113"], "bonds_to_break": ["F112–H113", "Si81–O85"]}, "outcome": "One saddle was found on the path.", "values": [{"quantity": "barrier", "definition": "The energy of the saddle less that of the adsorbed complex. The path itself starts 0.49 eV above the latter, and no barrier between those two was calculated.", "eV": {"r²SCAN+rVV10": 1.53, "CCSD(T) on a cluster": 1.77, "HSE06-D3(BJ)": 1.63, "rev-vdW-DF2": 1.46, "RPBE": 1.54, "ωB97M-V on a cluster": 1.64}, "agreement": "The slab's 3 methods with dispersion span 0.17 eV, or 11% of r²SCAN+rVV10's value.", "zero_point_term_to_add_eV": {"r²SCAN+rVV10": -0.08}}, {"quantity": "saddle's energy from the gas", "definition": "The energy of the saddle less that of the reactants apart. It's negative where the saddle lies below the gas's level.", "eV": {"r²SCAN+rVV10": 0.78, "CCSD(T) on a cluster": 1.06, "HSE06-D3(BJ)": 0.92, "rev-vdW-DF2": 0.78, "RPBE": 1.14, "ωB97M-V on a cluster": 0.93}, "agreement": "The slab's 3 methods with dispersion agree on the sign, and span 0.14 eV, or 18% of r²SCAN+rVV10's value. RPBE, without dispersion, has the same sign as r²SCAN+rVV10.", "zero_point_term_to_add_eV": {"r²SCAN+rVV10": 0.01}}, {"quantity": "reverse barrier", "definition": "The energy of the saddle less that of the path's end.", "eV": {"r²SCAN+rVV10": 0.98, "CCSD(T) on a cluster": 1.09, "HSE06-D3(BJ)": 0.95, "rev-vdW-DF2": 0.8, "RPBE": 0.71, "ωB97M-V on a cluster": 1.0}, "agreement": "The slab's 3 methods with dispersion span 0.18 eV, or 18% of r²SCAN+rVV10's value.", "zero_point_term_to_add_eV": {"r²SCAN+rVV10": -0.09}}, {"quantity": "adsorption energy", "definition": "The energy of the adsorbed complex less that of the reactants apart. It's negative where the gas binds, before it reacts. Only places near the reacting sites were searched.", "eV": {"r²SCAN+rVV10": -0.75, "CCSD(T) on a cluster": -0.7, "HSE06-D3(BJ)": -0.71, "rev-vdW-DF2": -0.68, "RPBE": -0.4, "ωB97M-V on a cluster": -0.71}, "agreement": "The slab's 3 methods with dispersion agree on the sign, and span 0.07 eV, or 9% of r²SCAN+rVV10's value. RPBE, without dispersion, has the same sign as r²SCAN+rVV10.", "zero_point_term_to_add_eV": {"r²SCAN+rVV10": 0.08}}, {"quantity": "reaction energy", "definition": "The energy of the path's end less that of the reactants apart. It's negative where the step releases energy. The product is the minimum in which this path ends, and may not be the lowest.", "eV": {"r²SCAN+rVV10": -0.2, "CCSD(T) on a cluster": -0.02, "HSE06-D3(BJ)": -0.03, "rev-vdW-DF2": -0.02, "RPBE": 0.43, "ωB97M-V on a cluster": -0.07}, "agreement": "The slab's 3 methods with dispersion agree on the sign, and span 0.18 eV, or 90% of r²SCAN+rVV10's value. RPBE, without dispersion, has the opposite sign to r²SCAN+rVV10.", "zero_point_term_to_add_eV": {"r²SCAN+rVV10": 0.1}}, {"quantity": "reaction energy to the lowest product found", "definition": "The same equation's energy, to the lowest product of a separate search over sites and conformers, which a learned potential proposed and DFT relaxed. No path to that product was calculated. This case's series take this value. Its route or site: directly. In it O57 is bonded to H113 and Si53; Si81 is bonded to F112, F111, O78 and O85; F112 is bonded to Si81; H113 is bonded to O57.", "eV": {"r²SCAN+rVV10": -0.45, "HSE06-D3(BJ)": -0.29, "rev-vdW-DF2": -0.34, "RPBE": -0.05}, "agreement": "The slab's 3 methods with dispersion agree on the sign, and span 0.16 eV, or 36% of r²SCAN+rVV10's value. RPBE, without dispersion, has the same sign as r²SCAN+rVV10."}], "rate_constants": {"about": "log₁₀ of rates in s⁻¹ over one saddle at one site, by harmonic transition-state theory. Each takes its method's energies, and r²SCAN+rVV10's quantum vibrations of the atoms that the zero-point terms cover, with those under 50 cm⁻¹ raised to that. The spread is that of the methods with dispersion. It isn't the whole error, since tunnelling, other paths, anharmonic motion and the other atoms' entropy are left out. None is given where a barrier is too low for the theory, or from a molecule that the method binds by under 3kT. They haven't been checked against measurements, and aren't rates of growth or etching.", "tables": [{"of": "From the gas over the saddle. It's for a free site and an ideal gas at 1 Torr, and holds while adsorbed molecules mostly desorb again. None is given where they would mostly fill the site.", "rates": [{"celsius": 250, "log10_per_second": {"r²SCAN+rVV10": -4.9, "CCSD(T) on a cluster": -7.7, "HSE06-D3(BJ)": -6.3, "rev-vdW-DF2": -5.0, "RPBE": -8.4, "ωB97M-V on a cluster": -6.4}, "spread_in_decades": 2.8}, {"celsius": 600, "log10_per_second": {"r²SCAN+rVV10": -1.9, "CCSD(T) on a cluster": -3.6, "HSE06-D3(BJ)": -2.8, "rev-vdW-DF2": -2.0, "RPBE": -4.0, "ωB97M-V on a cluster": -2.8}, "spread_in_decades": 1.7}]}, {"of": "From the adsorbed complex over the saddle. The molecule can desorb instead, so this doesn't rank gases by how readily they react.", "rates": [{"celsius": 25, "log10_per_second": {"r²SCAN+rVV10": -12.1, "CCSD(T) on a cluster": -16.1, "HSE06-D3(BJ)": -13.8, "rev-vdW-DF2": -11.0, "RPBE": -12.3, "ωB97M-V on a cluster": -14.0}, "spread_in_decades": 5.1}, {"celsius": 250, "log10_per_second": {"r²SCAN+rVV10": -1.5, "CCSD(T) on a cluster": -3.8, "HSE06-D3(BJ)": -2.5, "rev-vdW-DF2": -0.9, "RPBE": -1.6, "ωB97M-V on a cluster": -2.6}, "spread_in_decades": 2.9}, {"celsius": 600, "log10_per_second": {"r²SCAN+rVV10": 4.1, "CCSD(T) on a cluster": 2.8, "HSE06-D3(BJ)": 3.6, "rev-vdW-DF2": 4.5, "RPBE": 4.1, "ωB97M-V on a cluster": 3.5}, "spread_in_decades": 1.7}]}, {"of": "Backwards from the path's end over the saddle.", "rates": [{"celsius": 25, "log10_per_second": {"r²SCAN+rVV10": -2.5, "CCSD(T) on a cluster": -4.3, "HSE06-D3(BJ)": -2.0, "rev-vdW-DF2": 0.5, "RPBE": 2.0, "ωB97M-V on a cluster": -2.8}, "spread_in_decades": 4.8}, {"celsius": 250, "log10_per_second": {"r²SCAN+rVV10": 3.9, "CCSD(T) on a cluster": 2.9, "HSE06-D3(BJ)": 4.2, "rev-vdW-DF2": 5.6, "RPBE": 6.5, "ωB97M-V on a cluster": 3.8}, "spread_in_decades": 2.7}, {"celsius": 600, "log10_per_second": {"r²SCAN+rVV10": 7.3, "CCSD(T) on a cluster": 6.7, "HSE06-D3(BJ)": 7.5, "rev-vdW-DF2": 8.3, "RPBE": 8.9, "ωB97M-V on a cluster": 7.2}, "spread_in_decades": 1.6}]}]}, "states": {"about": "All of these are r²SCAN+rVV10's, unless a key names another method. An atom's number is its place in the cell, and a bonded neighbour is any atom within about 1.3 times the sum of the covalent radii, which at a saddle can be a mere contact. Energies count from the surface before the step, with any arriving gas far away. An imaginary wavenumber is from DFT's curvature along a direction that the optimiser's model gave, so its size is roughly a lower limit. Stiff vibrations are the harmonic ones above 1300 cm⁻¹, of the atoms around the reacting bonds alone. A slab's gap and edges are those of the whole thin slab at its k-points, surface states and underside included, so they aren't the material's own. Where a molecule has no bound empty level, its LUMO is a state of its box. The dipole is the whole cell's, and is positive where its positive end is on top. Bader's charges are from VASP's smooth valence density, in basins that critic2 found, and in tests lay up to 0.23 e from those of our DFT code (about 6% of Si's, and 10% of H's). ", "in_order": [{"state": "the surface before the step", "is": "a minimum", "lengths_Å": {"Si81–O85": 1.61}, "bonded_neighbours_Å": {"Si81": "F111 1.58, O85 1.61, O57 1.61, O78 1.61", "O85": "Si81 1.61, Si61 1.62"}, "bader_charges_e": {"Si81": 3.26, "O85": -1.62}, "gap_eV": {"r²SCAN+rVV10": 6.6, "HSE06-D3(BJ)": 7.63}, "band_edges_from_the_vacuum_eV": {"r²SCAN+rVV10": {"highest_filled": -8.14, "lowest_empty": -1.54}, "HSE06-D3(BJ)": {"highest_filled": -9.05, "lowest_empty": -1.42}}, "dipole_e_Å": -0.04, "angles_deg": {"Si81–O85–Si61": 143}}, {"state": "the arriving gas", "is": "a molecule of HF", "lengths_Å": {"F112–H113": 0.92}, "stiff_vibrations_per_cm": [4055], "bonded_neighbours_Å": {"F112": "H113 0.92", "H113": "F112 0.92"}, "bader_charges_e": {"F112": -0.77, "H113": 0.77}, "homo_lumo_gap_eV": {"r²SCAN+rVV10": 9.72, "HSE06-D3(BJ)": 10.73}}, {"state": "the adsorbed complex", "is": "a minimum off the path, the lowest that was found with the gas whole, which may lie at another site", "energy_eV": -0.75, "lengths_Å": {"F112–H113": 0.97, "H113–O98": 1.53, "F112–H108": 1.8}, "stiff_vibrations_per_cm": [3006], "bonded_neighbours_Å": {"O98": "H102 0.96, Si74 1.66", "H108": "O105 0.97", "F112": "H113 0.97", "H113": "F112 0.97"}, "bader_charges_e": {"O98": -1.45, "H108": 0.7, "F112": -0.81, "H113": 0.78, "sum over the atoms from the gas": -0.04}, "gap_eV": {"r²SCAN+rVV10": 6.49, "HSE06-D3(BJ)": 7.61}, "dipole_e_Å": -0.23}, {"state": "the path's start", "is": "a minimum", "energy_eV": -0.26, "lengths_Å": {"Si81–F112": 3.23, "O85–H113": 1.89, "F112–H113": 0.93, "Si81–O85": 1.63}}, {"state": "the saddle", "is": "a saddle", "energy_eV": 0.78, "lengths_Å": {"Si81–F112": 1.9, "O85–H113": 1.15, "F112–H113": 1.21, "Si81–O85": 1.76}, "angles_deg": {"H113–F112–Si81": 75, "O85–Si81–F112": 71, "F112–H113–O85": 130, "Si81–O85–H113": 83}, "imaginary_wavenumber_per_cm": 630, "stiff_vibrations_per_cm": [2000], "bonded_neighbours_Å": {"Si81": "F111 1.61, F112 1.90, O78 1.61, O57 1.65, O85 1.76", "O85": "H113 1.15, Si61 1.67, Si81 1.76", "F112": "H113 1.21, Si81 1.90", "H113": "O85 1.15, F112 1.21"}, "bader_charges_e": {"Si81": 3.27, "O85": -1.55, "F112": -0.79, "H113": 0.7, "sum over the atoms from the gas": -0.1}, "gap_eV": {"r²SCAN+rVV10": 6.5, "HSE06-D3(BJ)": 7.56}, "dipole_e_Å": -0.09}, {"state": "the path's end", "is": "a minimum", "energy_eV": -0.2, "lengths_Å": {"Si81–F112": 1.58, "O85–H113": 0.96, "F112–H113": 2.14, "Si81–O85": 2.73}, "stiff_vibrations_per_cm": [3846], "bonded_neighbours_Å": {"Si81": "F112 1.58, F111 1.60, O57 1.59, O78 1.60", "O85": "H113 0.96, Si61 1.62", "F112": "Si81 1.58", "H113": "O85 0.96"}, "bader_charges_e": {"Si81": 3.27, "O85": -1.46, "F112": -0.84, "H113": 0.68, "sum over the atoms from the gas": -0.16}, "gap_eV": {"r²SCAN+rVV10": 6.49, "HSE06-D3(BJ)": 7.53}, "dipole_e_Å": 0.04}]}, "structures": {"about": "Positions in Å of the reacting groups and the atoms that hold them, with the vacuum along +z. The minima and saddles are r²SCAN+rVV10's. The slab is periodic in its plane, so two bonded atoms may be printed a cell apart.", "the path's start": "O57 5.60 11.41 11.67; Si61 7.53 14.45 11.84; O78 3.89 13.27 12.39; Si81 5.29 12.57 12.73; O85 6.45 13.70 12.82; F111 5.19 11.92 14.17; F112 4.94 15.15 14.65; H113 5.62 14.82 14.11", "the saddle": "O57 5.66 11.54 11.63; Si61 7.57 14.42 11.81; O78 3.84 13.18 12.41; Si81 5.20 12.47 12.91; O85 6.56 13.59 12.84; F111 5.05 11.27 13.97; F112 5.16 13.58 14.46; H113 6.12 13.97 13.83", "the path's end": "O57 5.60 11.34 11.77; Si61 7.63 14.57 11.78; O78 3.73 13.06 12.49; Si81 4.73 11.91 12.98; O85 6.54 13.95 12.81; F111 3.90 10.66 13.54; F112 5.47 12.30 14.32; H113 6.77 13.90 13.74"}, "notes_on_the_results": {"doubts": ["The path's start lies 0.49 eV above the adsorbed complex. No path up to it was converged, so a higher saddle may lie there."]}, "run_times": ["search for the lowest product with the learned potential PET-MAD and D3(BJ) (113 atoms): 586 s on 16 vCPUs (AMD EPYC).", "search for the step's paths with the learned potential PET-MAD and D3(BJ) (113 atoms): 3,206 s on 16 vCPUs (AMD EPYC).", "starts for a second search with the learned potential PET-MAD and D3(BJ) (113 atoms): 326 s on 8 vCPUs (AMD EPYC).", "searches for saddles and their ends with a learned potential, and not DFT (113 atoms): 87 s on one shared H100.", "single points on a second search's paths with the learned potential PET-MAD and D3(BJ) (113 atoms): 98 s on 4 vCPUs (AMD EPYC).", "first guesses at the step's saddles with the learned potential PET-MAD and D3(BJ) (113 atoms): 439 s on 16 vCPUs (AMD EPYC).", "relaxations with a learned potential, and not DFT (113 atoms): 49 s on one shared H100.", "checks of the proposed structures with the learned potential PET-MAD and D3(BJ) (113 atoms): 23 s on 8 vCPUs (AMD EPYC).", "single points of a molecule or a capped cluster in HSE06-D3(BJ), ωB97M-V, r²SCAN+rVV10, in a triple-zeta basis, in PySCF, 5 runs (2 to 13 atoms): 10 to 89 s each on 8 vCPUs (AMD EPYC, Intel Xeon).", "CCSD(T) of a molecule or a capped cluster in a triple-zeta basis, with MP2 in a quadruple-zeta one, in PySCF, 2 runs (2 to 11 atoms): 10 to 119 s each on 8 vCPUs (AMD EPYC, Intel Xeon).", "CCSD(T) of a molecule or a capped cluster in a triple-zeta basis, with MP2 in a quadruple-zeta one, in PySCF, 3 runs (13 atoms): 164 to 196 s each on 16 vCPUs (AMD EPYC, Intel Xeon)."]}